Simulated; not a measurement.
{"material": "amorphous AlN on monolayer WSe₂", "family": "amorphous insulators on monolayer channels", "design": {"channel": "WSe2", "host": "Al", "guest": null, "share": 0.4, "nitrogen": 1}, "what": "one periodic stack of partly crystallised AlN and monolayer WSe₂, with two interfaces", "formula": "Al85W12H8N87OSe24", "method": "A stack is periodic, with one perfect trigonal prismatic sheet of 12 formula units between the two faces of a film of the insulator. The film was melted and quenched alone by the learned potential PET-MAD, with every mass set to 25 u, and four hydrogens on each face, which extra anions balance (two H₂O in an oxide). Restraints kept it within 21 Å, the anions apart, and each hydrogen on an anion near its face. That potential, with D3's dispersion, laid the sheet on the film and set the stack's height. Then r²SCAN+rVV10 relaxed its atoms for up to about eight steps at Γ, and r²SCAN at one other k-point lined up the sheet and the film's middle by the potentials at their atoms. The insulator's edges are medians over 6 cells of the glass alone, which PET-MAD quenched and r²SCAN relaxed. They are from PBE0 with 1/ε∞ of exact exchange, in one snapshot of PET-MAD's zero-point and 300 K vibrations. The sheet is cut from the 2H crystal, as r²SCAN+rVV10 relaxes that. Its edges are the free sheet's in HSE06, each moved as spin–orbit coupling moves r²SCAN's. The code is our DFT code, but for the crystal, the spin–orbit shifts and the glass's ε∞, which are VASP's.", "check_against_measurements": {"summary": "This method failed its check, against 20 barriers for holes by photoemission on MoS₂ and WS₂ of one or more layers. A change of insulator was 1.31 eV off (root mean square), where 0.5 was allowed and predicting no change gives 1.28. The values were 1.0 eV off, and the worst, one each of TiO₂ and ZnO, 2.5 eV. Three changes of channel on silica were 0.95 eV off, against 0.57. Six conduction edges by internal photoemission were from 0.4 eV too low to 1.4 eV too high. These figures are from before hydrogen was tethered to the anions in the melt. The channel's gap, which the barrier for electrons subtracts, is unchecked, as are the density, the permittivity and the bonds.", "properties": {}}, "caveats": ["The barriers rest on the dipoles of the film's faces, which the potential and the assumed amount of hydrogen set, and the standard errors leave that out. The potential feels no long-range field, and nothing keeps a film unpolarised. So a stack's barriers are for the film's middle, between faces whose own can differ by 2 eV. An insulator that is grown on a sheet may meet it quite differently, and its screening of the sheet's gap isn't included.", "A stack has a gap if r²SCAN gives it over 0.3 eV at its one k-point. The others are averaged in, and the mean is unsound if they are the majority.", "By our own rule, a cell is partly crystallised if its cations' strongest Bragg peak is over half a perfect crystal's. Glassy ones have 0.15 to 0.4 of it, and some lie between.", "The hybrid's gaps of these glasses can miss those of real films by about 2 eV either way. Silica's is 9.9 eV against a measured 8.9 (Afanas'ev and Stesmans, 2000).", "The quick quench leaves defects in some films, such as molecules of water, or silicon with under four anions."], "this_stack": {"electron_barrier_ev": 1.232, "hole_barrier_ev": 0.644, "r2scan_gap_at_one_k_point_ev": 1.24}, "mean_of_all_stacks": {"electron_barrier_ev": 0.89, "hole_barrier_ev": 0.985, "percent_with_a_gap": 100.0}, "partly_crystallised": true, "strongest_bragg_peak_of_the_cations": 0.502, "closest_pair_across_without_hydrogen": {"atoms": "Se–N", "angstrom": 2.85}, "hydrogens_on_no_anion": 0, "oxygens_with_two_or_more_hydrogens": 0, "quench_ps": 14.1, "structure_from_learned_potential": {"lattice_angstrom": [[11.424, 0.0, 0.0], [-5.712, 9.894, 0.0], [0.0, 0.0, 25.71]], "sites_fractional": [["W", 0.2207, 0.7016, 0.0653], ["Se", 0.8864, 0.3681, 0.0007], ["Se", 0.886, 0.3682, 0.1304], ["W", 0.3881, 0.0359, 0.0655], ["Se", 0.053, 0.7012, 0.0008], ["Se", 0.0525, 0.7014, 0.129], ["W", 0.2197, 0.2019, 0.0663], ["Se", 0.8855, 0.8679, 0.0006], ["Se", 0.8868, 0.8694, 0.1299], ["W", 0.3868, 0.5358, 0.0673], ["Se", 0.0541, 0.2021, 0.001], ["Se", 0.0514, 0.2016, 0.1301], ["W", 0.554, 0.8692, 0.0661], ["Se", 0.2215, 0.5344, 0.0013], ["Se", 0.2184, 0.5342, 0.1305], ["W", 0.5562, 0.3694, 0.0672], ["Se", 0.2211, 0.0369, 0.0006], ["Se", 0.2209, 0.0344, 0.1295], ["W", 0.7206, 0.7012, 0.0665], ["Se", 0.3895, 0.3703, 0.0042], ["Se", 0.3877, 0.3687, 0.1313], ["W", 0.8859, 0.0351, 0.0655], ["Se", 0.5535, 0.7011, 0.0024], ["Se", 0.5542, 0.703, 0.131], ["W", 0.7199, 0.2017, 0.0659], ["Se", 0.3876, 0.8685, 0.0008], ["Se", 0.3872, 0.8692, 0.13], ["W", 0.8852, 0.5342, 0.0657], ["Se", 0.5541, 0.2033, 0.0012], ["Se", 0.5539, 0.2008, 0.1311], ["W", 0.053, 0.8691, 0.065], ["Se", 0.7193, 0.5349, 0.0013], ["Se", 0.7219, 0.5361, 0.1319], ["W", 0.0527, 0.3683, 0.0656], ["Se", 0.7196, 0.0349, 0.0008], ["Se", 0.7202, 0.0355, 0.1307], ["O", 0.0087, 0.8517, 0.6397], ["Al", 0.6344, 0.7585, 0.5996], ["Al", 0.2324, 0.5398, 0.4297], ["Al", 0.8832, 0.0518, 0.5147], ["Al", 0.9135, 0.9864, 0.8269], ["Al", 0.4574, 0.1113, 0.8116], ["N", 0.3869, 0.5359, 0.2522], ["N", 0.8783, 0.3668, 0.3393], ["Al", 0.1285, 0.3074, 0.8034], ["N", 0.8847, 0.0261, 0.4358], ["N", 0.3868, 0.5288, 0.4149], ["Al", 0.633, 0.966, 0.7882], ["N", 0.0498, 0.3602, 0.255], ["N", 0.8791, 0.5304, 0.432], ["N", 0.1383, 0.0254, 0.7147], ["N", 0.544, 0.355, 0.4176], ["Al", 0.8726, 0.3648, 0.4138], ["Al", 0.2921, 0.575, 0.6308], ["N", 0.0403, 0.364, 0.4278], ["N", 0.8811, 0.861, 0.3417], ["N", 0.9795, 0.3365, 0.8207], ["N", 0.1125, 0.1338, 0.8248], ["N", 0.3789, 0.8611, 0.3301], ["N", 0.9034, 0.5279, 0.2503], ["Al", 0.4277, 0.4227, 0.6432], ["N", 0.0464, 0.1962, 0.3404], ["N", 0.3761, 0.0261, 0.4186], ["N", 0.3798, 0.3609, 0.5069], ["N", 0.2192, 0.6994, 0.241], ["Al", 0.1781, 0.653, 0.7295], ["Al", 0.705, 0.1915, 0.3422], ["N", 0.6535, 0.1641, 0.6121], ["Al", 0.2236, 0.0387, 0.4352], ["Al", 0.7142, 0.0321, 0.2564], ["N", 0.4756, 0.9097, 0.6781], ["Al", 0.8954, 0.788, 0.5853], ["Al", 0.2184, 0.1993, 0.3502], ["N", 0.2834, 0.0096, 0.8272], ["Al", 0.6381, 0.212, 0.7353], ["Al", 0.7058, 0.6555, 0.5164], ["Al", 0.2187, 0.5282, 0.2572], ["N", 0.0559, 0.2289, 0.5254], ["Al", 0.0475, 0.3712, 0.3335], ["N", 0.4679, 0.1476, 0.7049], ["N", 0.2159, 0.5334, 0.3322], ["N", 0.0482, 0.7024, 0.3342], ["N", 0.8427, 0.4766, 0.6341], ["N", 0.3304, 0.3196, 0.7033], ["N", 0.2449, 0.5487, 0.7006], ["N", 0.0764, 0.1319, 0.6337], ["N", 0.601, 0.1046, 0.7945], ["Al", 0.5577, 0.8549, 0.5105], ["Al", 0.1451, 0.1881, 0.7014], ["N", 0.5346, 0.349, 0.2512], ["Al", 0.0271, 0.8249, 0.7157], ["Al", 0.4554, 0.286, 0.7349], ["Al", 0.3472, 0.8545, 0.443], ["N", 0.7117, 0.0254, 0.3397], ["N", 0.8442, 0.6743, 0.7282], ["N", 0.0062, 0.3596, 0.6285], ["Al", 0.3826, 0.0278, 0.3449], ["Al", 0.3943, 0.3746, 0.4335], ["N", 0.5241, 0.3506, 0.6095], ["Al", 0.549, 0.6966, 0.4205], ["Al", 0.0376, 0.1961, 0.4174], ["N", 0.7209, 0.66, 0.5996], ["N", 0.5193, 0.5789, 0.6957], ["N", 0.049, 0.8657, 0.2423], ["N", 0.8629, 0.9263, 0.5637], ["Al", 0.7105, 0.6893, 0.322], ["N", 0.2435, 0.5405, 0.5031], ["Al", 0.5362, 0.772, 0.6934], ["N", 0.8122, 0.0392, 0.7939], ["Al", 0.0841, 0.8543, 0.4992], ["N", 0.4661, 0.2762, 0.8098], ["Al", 0.7054, 0.0359, 0.4352], ["Al", 0.8735, 0.5455, 0.5057], ["Al", 0.6539, 0.4272, 0.8082], ["Al", 0.8822, 0.3591, 0.2504], ["Al", 0.1441, 0.0139, 0.7852], ["N", 0.7154, 0.6921, 0.4396], ["N", 0.2035, 0.664, 0.6039], ["N", 0.3015, 0.4636, 0.7995], ["N", 0.5556, 0.6904, 0.5266], ["N", 0.3188, 0.0236, 0.6172], ["Al", 0.3538, 0.6499, 0.8153], ["Al", 0.8912, 0.9956, 0.6291], ["N", 0.4695, 0.6491, 0.869], ["N", 0.0581, 0.2643, 0.7352], ["Al", 0.2227, 0.0339, 0.2584], ["Al", 0.8746, 0.0247, 0.3335], ["Al", 0.8716, 0.8549, 0.4192], ["Al", 0.8776, 0.8672, 0.251], ["N", 0.7154, 0.0393, 0.5093], ["N", 0.5056, 0.1652, 0.5152], ["N", 0.708, 0.2001, 0.4195], ["N", 0.7142, 0.7196, 0.2513], ["Al", 0.3502, 0.9638, 0.6891], ["Al", 0.5177, 0.3306, 0.5322], ["Al", 0.0644, 0.4048, 0.6981], ["N", 0.8474, 0.5291, 0.8305], ["Al", 0.1096, 0.2862, 0.5972], ["Al", 0.5402, 0.1911, 0.4404], ["N", 0.5484, 0.8668, 0.2523], ["N", 0.8845, 0.0341, 0.2562], ["Al", 0.3379, 0.997, 0.5406], ["N", 0.0368, 0.8335, 0.7939], ["N", 0.2115, 0.1966, 0.2417], ["N", 0.1977, 0.0397, 0.5095], ["N", 0.5273, 0.8541, 0.4368], ["Al", 0.3836, 0.3684, 0.2577], ["Al", 0.657, 0.5824, 0.7315], ["Al", 0.9998, 0.507, 0.8047], ["N", 0.1949, 0.6639, 0.8073], ["N", 0.3777, 0.0286, 0.2456], ["Al", 0.3513, 0.483, 0.7302], ["Al", 0.5486, 0.7031, 0.2458], ["Al", 0.8641, 0.5245, 0.3198], ["Al", 0.0161, 0.5228, 0.6032], ["Al", 0.8169, 0.2968, 0.64], ["N", 0.6651, 0.3978, 0.7362], ["Al", 0.545, 0.1894, 0.2563], ["N", 0.6076, 0.5604, 0.805], ["N", 0.3736, 0.356, 0.3316], ["N", 0.5421, 0.1894, 0.3306], ["N", 0.9971, 0.5006, 0.5308], ["Al", 0.3795, 0.5176, 0.5334], ["Al", 0.0646, 0.3926, 0.5023], ["Al", 0.3959, 0.8238, 0.6122], ["Al", 0.4359, 0.4733, 0.8443], ["Al", 0.0489, 0.6935, 0.257], ["N", 0.7134, 0.5327, 0.3428], ["Al", 0.2074, 0.2058, 0.5046], ["N", 0.3559, 0.3336, 0.8915], ["N", 0.7171, 0.1956, 0.2518], ["Al", 0.3858, 0.5309, 0.3396], ["N", 0.295, 0.4298, 0.6005], ["Al", 0.4942, 0.1818, 0.6312], ["Al", 0.8832, 0.1982, 0.7614], ["Al", 0.5455, 0.861, 0.3326], ["Al", 0.1882, 0.6574, 0.5306], ["N", 0.2095, 0.2007, 0.425], ["N", 0.5275, 0.7802, 0.7761], ["N", 0.8066, 0.8108, 0.8428], ["Al", 0.0472, 0.1973, 0.2592], ["Al", 0.6097, 0.0945, 0.5452], ["Al", 0.7087, 0.5247, 0.4167], ["N", 0.7177, 0.9126, 0.6561], ["N", 0.6922, 0.4782, 0.5231], ["N", 0.4659, 0.7117, 0.625], ["N", 0.207, 0.6882, 0.4155], ["Al", 0.6538, 0.0357, 0.6607], ["Al", 0.0413, 0.6828, 0.4109], ["N", 0.2006, 0.822, 0.7213], ["Al", 0.5446, 0.3562, 0.3389], ["N", 0.2104, 0.0337, 0.3327], ["N", 0.7756, 0.199, 0.7042], ["N", 0.0484, 0.8585, 0.4236], ["Al", 0.2237, 0.6993, 0.3445], ["Al", 0.6281, 0.7279, 0.8267], ["N", 0.2298, 0.8242, 0.5036], ["Al", 0.3855, 0.8725, 0.2556], ["Al", 0.1935, 0.8272, 0.7996], ["Al", 0.1576, 0.0178, 0.6395], ["Al", 0.0519, 0.8711, 0.3478], ["Al", 0.704, 0.4929, 0.5989], ["N", 0.5568, 0.7032, 0.3435], ["Al", 0.8639, 0.7078, 0.8067], ["N", 0.9248, 0.7238, 0.5247], ["N", 0.9935, 0.5071, 0.7313], ["Al", 0.8449, 0.5176, 0.706], ["Al", 0.2939, 0.1855, 0.8516], ["N", 0.4641, 0.9168, 0.552], ["H", 0.2096, 0.196, 0.2019], ["H", 0.2135, 0.6955, 0.2012], ["H", 0.0533, 0.8649, 0.2024], ["H", 0.6165, 0.43, 0.235], ["H", 0.4693, 0.6678, 0.9075], ["H", 0.9302, 0.2974, 0.8549], ["H", 0.8538, 0.535, 0.8703], ["H", 0.2926, 0.3436, 0.9163]]}, "structure_after_r2scan": {"lattice_angstrom": [[11.424, 0.0, 0.0], [-5.712, 9.894, 0.0], [0.0, 0.0, 25.71]], "sites_fractional": [["W", 0.2313, 0.7119, 0.0616], ["Se", 0.8967, 0.3784, 0.9968], ["Se", 0.8968, 0.3781, 0.127], ["W", 0.398, 0.0458, 0.0618], ["Se", 0.0638, 0.7116, 0.9967], ["Se", 0.0631, 0.7117, 0.1258], ["W", 0.2319, 0.2131, 0.0624], ["Se", 0.896, 0.8774, 0.9968], ["Se", 0.8978, 0.88, 0.1267], ["W", 0.3979, 0.5463, 0.064], ["Se", 0.065, 0.2124, 0.9968], ["Se", 0.0621, 0.2119, 0.1263], ["W", 0.565, 0.8798, 0.0625], ["Se", 0.2327, 0.5453, 0.9972], ["Se", 0.2288, 0.544, 0.1272], ["W", 0.5666, 0.3799, 0.0638], ["Se", 0.2319, 0.0474, 0.9965], ["Se", 0.2316, 0.045, 0.1262], ["W", 0.7315, 0.711, 0.0631], ["Se", 0.402, 0.3825, 0.0002], ["Se", 0.3984, 0.379, 0.1286], ["W", 0.8965, 0.045, 0.0615], ["Se", 0.5652, 0.7118, 0.9989], ["Se", 0.5653, 0.7135, 0.1282], ["W", 0.7306, 0.2113, 0.0621], ["Se", 0.3984, 0.8789, 0.9968], ["Se", 0.3978, 0.8795, 0.1267], ["W", 0.8959, 0.5445, 0.062], ["Se", 0.5647, 0.2139, 0.9973], ["Se", 0.5643, 0.2104, 0.1277], ["W", 0.0643, 0.8797, 0.0612], ["Se", 0.7299, 0.545, 0.9973], ["Se", 0.7329, 0.546, 0.1291], ["W", 0.0637, 0.379, 0.0617], ["Se", 0.7301, 0.0451, 0.9966], ["Se", 0.7315, 0.0458, 0.1274], ["O", 0.0039, 0.8489, 0.6407], ["Al", 0.6298, 0.7536, 0.6011], ["Al", 0.2332, 0.5405, 0.4311], ["Al", 0.8833, 0.0523, 0.5157], ["Al", 0.9083, 0.9778, 0.8271], ["Al", 0.4516, 0.104, 0.8129], ["N", 0.388, 0.537, 0.2511], ["N", 0.8792, 0.3668, 0.3391], ["Al", 0.1222, 0.3014, 0.8046], ["N", 0.8841, 0.0269, 0.4354], ["N", 0.3864, 0.5279, 0.415], ["Al", 0.628, 0.9591, 0.7885], ["N", 0.0517, 0.3612, 0.2554], ["N", 0.8793, 0.5303, 0.4322], ["N", 0.1315, 0.0208, 0.7158], ["N", 0.5431, 0.3544, 0.4172], ["Al", 0.8733, 0.3651, 0.414], ["Al", 0.2866, 0.5705, 0.6322], ["N", 0.042, 0.3651, 0.4277], ["N", 0.8836, 0.8627, 0.3414], ["N", 0.9717, 0.3292, 0.8214], ["N", 0.1067, 0.1283, 0.8263], ["N", 0.3789, 0.863, 0.3292], ["N", 0.9068, 0.5291, 0.2506], ["Al", 0.4233, 0.4189, 0.6448], ["N", 0.0487, 0.1977, 0.3409], ["N", 0.3757, 0.0259, 0.4196], ["N", 0.3794, 0.3607, 0.5082], ["N", 0.2211, 0.7011, 0.2396], ["Al", 0.1719, 0.6481, 0.7311], ["Al", 0.7043, 0.1914, 0.3428], ["N", 0.6491, 0.1606, 0.6137], ["Al", 0.224, 0.0389, 0.4374], ["Al", 0.7162, 0.034, 0.2574], ["N", 0.4717, 0.9035, 0.679], ["Al", 0.8942, 0.7864, 0.5853], ["Al", 0.2204, 0.1999, 0.351], ["N", 0.2774, 0.0045, 0.8286], ["Al", 0.6331, 0.206, 0.737], ["Al", 0.7045, 0.6543, 0.5174], ["Al", 0.2202, 0.53, 0.2571], ["N", 0.0548, 0.2284, 0.5259], ["Al", 0.0501, 0.3727, 0.334], ["N", 0.4631, 0.1416, 0.7064], ["N", 0.2175, 0.5359, 0.3315], ["N", 0.0505, 0.7046, 0.3346], ["N", 0.8392, 0.4731, 0.6355], ["N", 0.326, 0.3148, 0.7048], ["N", 0.2397, 0.5446, 0.702], ["N", 0.0735, 0.1289, 0.6345], ["N", 0.5952, 0.097, 0.796], ["Al", 0.5582, 0.8544, 0.5118], ["Al", 0.1404, 0.1839, 0.7025], ["N", 0.5355, 0.3495, 0.2507], ["Al", 0.0206, 0.8211, 0.717], ["Al", 0.4508, 0.2802, 0.7364], ["Al", 0.3474, 0.8542, 0.445], ["N", 0.7124, 0.0268, 0.3385], ["N", 0.8378, 0.6696, 0.7299], ["N", 0.001, 0.3549, 0.6297], ["Al", 0.3829, 0.0284, 0.3464], ["Al", 0.3951, 0.3747, 0.4353], ["N", 0.522, 0.3488, 0.6109], ["Al", 0.5488, 0.6967, 0.421], ["Al", 0.0387, 0.1969, 0.4182], ["N", 0.7199, 0.6588, 0.5993], ["N", 0.514, 0.5744, 0.6975], ["N", 0.0508, 0.867, 0.2419], ["N", 0.8686, 0.9277, 0.5632], ["Al", 0.711, 0.6892, 0.3224], ["N", 0.2428, 0.5406, 0.504], ["Al", 0.5287, 0.7639, 0.6944], ["N", 0.8073, 0.031, 0.7936], ["Al", 0.0825, 0.8537, 0.5005], ["N", 0.4621, 0.2696, 0.8115], ["Al", 0.7053, 0.0359, 0.4368], ["Al", 0.8718, 0.5436, 0.5063], ["Al", 0.6476, 0.4213, 0.8097], ["Al", 0.8834, 0.3592, 0.2528], ["Al", 0.139, 0.0102, 0.7861], ["N", 0.7149, 0.6919, 0.4394], ["N", 0.1996, 0.6608, 0.605], ["N", 0.2941, 0.4589, 0.801], ["N", 0.5559, 0.6902, 0.5272], ["N", 0.3153, 0.0212, 0.6184], ["Al", 0.3472, 0.6454, 0.8164], ["Al", 0.8898, 0.992, 0.6292], ["N", 0.462, 0.644, 0.8704], ["N", 0.053, 0.2596, 0.7361], ["Al", 0.2253, 0.0354, 0.2573], ["Al", 0.8761, 0.0269, 0.3342], ["Al", 0.8719, 0.8551, 0.4198], ["Al", 0.8805, 0.869, 0.2544], ["N", 0.7153, 0.0396, 0.5104], ["N", 0.5043, 0.1638, 0.516], ["N", 0.7078, 0.1999, 0.4197], ["N", 0.7163, 0.7221, 0.2518], ["Al", 0.3463, 0.9575, 0.6902], ["Al", 0.5162, 0.3289, 0.5342], ["Al", 0.0594, 0.4005, 0.6993], ["N", 0.8407, 0.5237, 0.8317], ["Al", 0.1061, 0.2833, 0.5984], ["Al", 0.54, 0.1914, 0.4418], ["N", 0.5498, 0.8687, 0.2521], ["N", 0.8868, 0.0359, 0.2569], ["Al", 0.3359, 0.9943, 0.5423], ["N", 0.0307, 0.8305, 0.7951], ["N", 0.2127, 0.1976, 0.2405], ["N", 0.197, 0.0393, 0.5107], ["N", 0.5279, 0.8548, 0.4377], ["Al", 0.3843, 0.3692, 0.2572], ["Al", 0.6504, 0.5772, 0.734], ["Al", 0.9935, 0.5012, 0.8061], ["N", 0.1875, 0.6588, 0.8087], ["N", 0.3795, 0.0301, 0.2419], ["Al", 0.3455, 0.4778, 0.732], ["Al", 0.55, 0.7045, 0.2484], ["Al", 0.8662, 0.5265, 0.32], ["Al", 0.0121, 0.5181, 0.6042], ["Al", 0.8122, 0.2926, 0.6418], ["N", 0.6597, 0.3923, 0.7378], ["Al", 0.5462, 0.1897, 0.2557], ["N", 0.5979, 0.5521, 0.8066], ["N", 0.3731, 0.3564, 0.3308], ["N", 0.5416, 0.1882, 0.33], ["N", 0.9945, 0.4973, 0.5315], ["Al", 0.3785, 0.5176, 0.5353], ["Al", 0.0643, 0.3922, 0.503], ["Al", 0.3942, 0.8189, 0.6129], ["Al", 0.4274, 0.4682, 0.8461], ["Al", 0.0515, 0.6956, 0.257], ["N", 0.7141, 0.5327, 0.3428], ["Al", 0.2069, 0.2057, 0.5065], ["N", 0.3463, 0.3261, 0.8924], ["N", 0.7184, 0.1968, 0.2504], ["Al", 0.3855, 0.5306, 0.3399], ["N", 0.291, 0.4259, 0.6016], ["Al", 0.4908, 0.1788, 0.633], ["Al", 0.8782, 0.192, 0.7622], ["Al", 0.5458, 0.8627, 0.3318], ["Al", 0.185, 0.6556, 0.532], ["N", 0.2106, 0.2008, 0.4257], ["N", 0.5218, 0.7737, 0.7774], ["N", 0.7999, 0.8031, 0.8453], ["Al", 0.0494, 0.1987, 0.26], ["Al", 0.6075, 0.0927, 0.5467], ["Al", 0.7085, 0.5244, 0.4168], ["N", 0.7149, 0.9089, 0.6547], ["N", 0.6906, 0.4762, 0.5237], ["N", 0.4605, 0.7042, 0.6254], ["N", 0.2081, 0.6885, 0.4159], ["Al", 0.6494, 0.0303, 0.6614], ["Al", 0.0424, 0.6839, 0.4122], ["N", 0.1949, 0.8171, 0.7226], ["Al", 0.5444, 0.356, 0.3385], ["N", 0.2127, 0.0348, 0.3318], ["N", 0.7696, 0.1922, 0.7055], ["N", 0.0492, 0.8601, 0.424], ["Al", 0.2252, 0.7009, 0.3452], ["Al", 0.6215, 0.721, 0.8284], ["N", 0.2269, 0.8222, 0.5042], ["Al", 0.3867, 0.8745, 0.2548], ["Al", 0.1868, 0.8227, 0.8007], ["Al", 0.1541, 0.0144, 0.641], ["Al", 0.0547, 0.8729, 0.3486], ["Al", 0.7026, 0.4915, 0.6], ["N", 0.5562, 0.7038, 0.3429], ["Al", 0.8588, 0.7024, 0.8081], ["N", 0.9227, 0.7216, 0.5246], ["N", 0.9876, 0.5017, 0.7327], ["Al", 0.8394, 0.513, 0.7075], ["Al", 0.2891, 0.1797, 0.8519], ["N", 0.4618, 0.9142, 0.5527], ["H", 0.2079, 0.1967, 0.2007], ["H", 0.215, 0.6978, 0.1998], ["H", 0.0508, 0.8656, 0.202], ["H", 0.6189, 0.4316, 0.2358], ["H", 0.4618, 0.6645, 0.9086], ["H", 0.9209, 0.2892, 0.8553], ["H", 0.8466, 0.5303, 0.8715], ["H", 0.2762, 0.3329, 0.9146]]}, "definitions": "The barrier for holes is the channel's valence edge less the insulator's, and that for electrons is the insulator's conduction edge less the channel's. By our own rule, the glass's valence edge passes over one filled level for every 20 anions, which in oxides usually puts it 0.2 to 0.7 eV under the highest, and with nitrogen can put it further. Its conduction edge passes over up to as many empty levels that are spread over fewer than ten atoms.", "run_times": ["r²SCAN and HSE06 on the channel in our DFT code, 2 runs (3 to 12 atoms): 24 to 45 s each on 16 vCPUs (AMD EPYC, Intel Xeon).", "melt, quench and vibrations of the glass with PET-MAD, 6 runs (142 atoms): 3,089 to 3,964 s each on 4 vCPUs (AMD EPYC).", "r²SCAN relaxation of the glass in our DFT code, 6 runs (142 atoms): 77 to 174 s each on 16 vCPUs (AMD EPYC, Intel Xeon).", "levels of the glass in our DFT code, once with HSE06 and twice with dielectric-dependent PBE0, 6 runs (142 atoms): 147 to 551 s each on 16 vCPUs (AMD EPYC, Intel Xeon).", "melt and quench of the film with PET-MAD, 16 runs (181 atoms): 1,094 to 1,761 s each on 4 vCPUs (Intel Xeon).", "relaxation of the sheet on the film with PET-MAD and D3, 16 runs (217 atoms): 174 to 1,073 s each on 4 vCPUs (AMD EPYC, Intel Xeon).", "r²SCAN+rVV10 relaxation of the stack in our DFT code, 16 runs (217 atoms): 68 to 181 s each on 16 vCPUs (AMD EPYC, Intel Xeon)."]}